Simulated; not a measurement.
{"formula": "Ni2Ru", "space_group": "C2/m", "property": "plasma frequency and Fermi velocity", "method": {"name": "r²SCAN", "program": "The DFT code and BoltzTraP2 26.3.1", "known_error": "In our tests on 28 metals, its plasma frequencies missed the measured ones by 13% in the median and were mostly too high, most of all in the magnets Fe and FeSn, at 1.7 and 2.6 times the measured."}, "notes": ["BoltzTraP2 interpolated the bands from 5772 irreducible k-points. The sums over the Fermi surface are at 300 K, without spin–orbit coupling. The plasma frequency is Drude's, unscreened. All electrons are taken to have one mean free path λ, which isn't calculated. Correlations that make electrons heavier are left out.", "These are the figures of the magnetic order that is given, and can change much with that order.", "The remaining notes are on the crystal's structure and ground state.", "r²SCAN can give a metal moments that are too large, or that the real one lacks, and can choose the wrong order."], "values": {"plasma_frequency_eV": 4.22, "rms_fermi_velocity_1e5_m_per_s": 2.69, "resistivity_times_mean_free_path_1e-16_ohm_m2": 8.34, "lowest_plasma_frequency_eV": 3.72, "highest_plasma_frequency_eV": 4.63, "resistivity_times_mean_free_path_along_best_axis_1e-16_ohm_m2": 7.24, "resistivity_times_mean_free_path_along_worst_axis_1e-16_ohm_m2": 10.0, "spin_polarisation_of_current_percent": -4}, "structure": {"cell": {"a": 8.08, "b": 3.583, "c": 5.081, "beta": 108.68}, "sites": [["Ni", "4i", 0.0011, 0, 0.2599], ["Ni", "4i", 0.3321, 0, 0.4244], ["Ru", "4i", 0.3344, 0, 0.9239]], "relaxed_in": "r²SCAN", "starting_structure": "a calculated one from the Alexandria database"}, "ground_state": {"method": "r²SCAN", "program": "dft", "energy_above_hull_meV_per_atom": 107, "magnetic_order": "ferromagnetic"}, "notes_on_the_results": {"notes": ["The plasma frequency is 4.63 eV at 4° from the normal to the ab plane, 4.27 along b and 3.72 at 4° from a, with a root mean square of 4.22.", "The resistivity times λ is 7.24 × 10⁻¹⁶ Ω m² at 7° from c, 8.20 along b and 10.0 at 7° from the normal to the bc plane, with a harmonic mean of 8.34.", "The mean plasma frequency is 2.93 eV for the majority spin and 3.04 eV for the minority spin, which add in squares. In these sums the two spins have 0.38 and 0.71 states per eV and atom, with root-mean-square velocities of 3.17 and 2.40 × 10⁵ m/s. With one relaxation time, the current's spin polarisation is 4%, in favour of the minority spin."]}, "run_times": {"this_property": ["r²SCAN single point with band energies, 19 runs (6 atoms, 1,200 k-points, spin-polarised): from 11 s (bands at 641 k-points) to 43 s (bands at 642 k-points) on 16 vCPUs, summing to 8.2 min.", "BoltzTraP2, band interpolation and Boltzmann transport, 3 runs (6 atoms, 15 bands): from 7 s (262 irreducible k-points) to 21 s (2,018 irreducible k-points) on 4 vCPUs (AMD EPYC), summing to 36 s.", "BoltzTraP2, band interpolation and Boltzmann transport (6 atoms, 15 bands, 5,772 irreducible k-points): 75 s on 32 vCPUs (AMD EPYC).", "Together these used 2.9 vCPU-hours."]}}